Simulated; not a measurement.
{"formula": "Li3TlTiS4", "space_group": "P-43m", "property": "point defect", "of": {"defect": "Nb on Ti's site"}, "method": {"name": "HSE06 supercell at one k-point, with the atoms held where r²SCAN+rVV10 left them after a search in PBEsol, and corrected for its size", "program": "VASP 6.6.1, with our DFT code for the band gap and the permittivities, and pydefect 0.10.1 for the correction"}, "notes": ["Charges from +1 to −1 were calculated, in a supercell of 54 atoms whose images lie 10.5 Å apart. There, at one mean-value k-point, away from Γ, VASP relaxed ten defect structures with PBEsol, and then, with r²SCAN+rVV10, the best at each charge that the defect held. A relaxation stops, often at its first step in the second functional, once it is predicted to gain under 4 meV more in the first or 8 meV in the second, and that gain is counted. One that runs out of steps may have up to 50 meV left. The size correction (after Kumagai and Oba) uses a static permittivity of 7.6.", "Where Nb has a partly filled d or f shell, its levels are less sure, since its structures and spins come from semilocal functionals, and a hybrid too can misplace such a shell.", "Each charge's spin was chosen at a k-point that splits degenerate levels, and in PBEsol unless another came close there, so a higher one may be the true one. Only the nearest neighbours are listed, so longer bonds may be left out.", "The remaining notes are on the crystal's structure and ground state.", "The gap in r²SCAN+rVV10 is typically 20 to 30% too narrow, by our tests."], "caution": "Some of these results are doubtful; see the notes after them.", "structure": {"cell": {"a": 6.075}, "sites": [["Li", "3c", 0, 0.5, 0.5], ["Tl", "1a", 0, 0, 0], ["Ti", "1b", 0.5, 0.5, 0.5], ["S", "4e", 0.2869, 0.2869, 0.2869]], "relaxed_in": "r²SCAN+rVV10", "starting_structure": "a calculated one, made by putting other elements into a structure from the Materials Project or the Crystallography Open Database and relaxing it with the learned potential PET-OMat"}, "values": {"host_band_gap_eV": 3.6, "stable_charges": [1, 0, -1], "transition_levels": [{"charges": "+1/0", "above_valence_band_eV": 2.64, "below_conduction_band_eV": 0.96}, {"charges": "0/-1", "above_valence_band_eV": 3.49, "below_conduction_band_eV": 0.11}]}, "ground_state": {"method": "r²SCAN+rVV10", "program": "our DFT code", "energy_above_hull_meV_per_atom": 75, "magnetic_order": "none"}, "notes_on_the_results": {"notes": ["VASP then ran HSE06 on three of the defect's structures and on the perfect cell, with the atoms held. Those are the states that were stable in r²SCAN or might become so, with any other spin that lay lowest in PBEsol but that neither of the two could hold, and the hybrid hasn't tested any other charge. The valence-band top is the perfect cell's highest level, moved by r²SCAN's step from its k-point to the true top, and the gap of 3.6 eV is HSE06's by our DFT code. These values leave out spin–orbit coupling, which narrows the ground state's gap by 0.07 eV.", "As the Fermi level rises through the gap, the defect's charge goes from +1 to 0, then −1. (+1/0) lies 2.64 eV above the valence-band top and 0.96 eV below the conduction-band bottom. (0/−1) lies 3.49 eV above the valence-band top and 0.11 eV below the conduction-band bottom.", "Counting from the valence-band top, the study from r²SCAN+rVV10's energies, in the same gap, has (+1/0) at 2.62 eV; (0/−1) at 3.24 eV.", "At a charge of +1, it has 4 S at 2.28 Å, where Ti had 4 S at 2.24 Å. At a charge of 0, with one unpaired electron and 92% of the atoms' spin on one Nb, it has 4 S at 2.33 Å, where Ti had 4 S at 2.24 Å. At a charge of −1, with two unpaired electrons and 86% of the atoms' spin on one Nb, it has 4 S at 2.36 Å, where Ti had 4 S at 2.24 Å.", "The level (0/−1) lies so near the conduction-band bottom that the charge −1 may not be stable. In such a compound of Tl, HSE06's gap may be too wide as well as too narrow, and the levels' depths err with it."], "on_the_method": {"known_error": "Twenty donors' levels were 0.13 eV from measured ones on average, but the eight deeper than 0.1 eV were 0.3 off and the worst 1.2."}}, "run_times": {"this_property": ["Our DFT code, r²SCAN single point, 2 runs (9 atoms): 7 s (256 k-points) and 8 s (54 k-points) on 4 vCPUs (AMD EPYC).", "Our DFT code, r²SCAN single point with band energies, 3 runs (9 atoms): from 8 s (54 k-points, bands at 19 k-points) to 8 s (5×5×5 k-mesh, bands at 4 k-points) on 4 vCPUs, summing to 24 s.", "Our DFT code, HSE06 single point with band energies, 2 runs (9 atoms, 54 k-points): 23 s (bands at 2 k-points) and 30 s (bands at 1 k-point) on 16 vCPUs (Intel Xeon).", "Our DFT code, r²SCAN DFPT Γ-point phonons, permittivity and Born charges with their ground state (9 atoms, 5×5×5 k-mesh, further k-points of its own for the field's response): 20 s on 16 vCPUs (Intel Xeon).", "pydefect, finite-size charge corrections, 12 runs: 2 to 3 s each on 4 vCPUs (AMD EPYC), summing to 30 s.", "Its runs, timed or not, include those on the perfect crystal, and the semilocal search for the defect's structures."]}}